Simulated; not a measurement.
{"material": "Hf0.5Zr0.5O2 with Ga on 12.5% of the cation sites and compensating vacancies on 3.12% of the O sites, as a (111) film at -2% biaxial strain", "wanted": "its permittivity, stiffness and piezoelectric constants", "series": ["Hf0.5Zr0.5O2 with 2n Ga on cation sites and n anion vacancies, in a cell of 32 formula units, as a (111) film at -2% strain: the number n changes", "Hf0.5Zr0.5O2 with 4 X on cation sites and 2 anion vacancies, in a cell of 32 formula units, as a (111) film at -2% strain: the element X changes", "Hf0.5Zr0.5O2 with 4 Ga on cation sites and 2 anion vacancies, in a cell of 32 formula units, as a (111) film: the strain changes", "Fluorite oxides with 4 Ga on cation sites and 2 anion vacancies, in a cell of 32 formula units, as a (111) film at -2% strain: the host changes"], "method": "Plane-wave PAW DFT in our DFT code, at 0 K, in a neutral periodic cell of 32 formula units, Hf14Zr14Ga4O62, with a smooth cutoff centred at 570 eV (510 in HSE06). Structures were searched with the learned potential PET-MAD, and relaxed on the forces of r²SCAN+rVV10. The cations are in one fixed quasi-random arrangement. Vacancies and guest anions are on the lowest sites that a search of each stress-free phase found. The search for the tetragonal phase leans against forms in which Hf and Zr lose their eighth bond, so such a form can lie lower. The film is a bulk cell with no surfaces, whose plane is held at this strain from the same composition's stress-free polar phase (positive is tensile). It can stretch and shear out of that plane. The other phases are clamped to that plane, each in the lowest of the orientations that fit it best. One that wasn't found may last in an orientation that fits less well. Values in r²SCAN, PBEsol and LDA are each relaxed again in that functional, on its own lattice. Gaps are between the last filled and the first empty level on four k-points that include Γ, after a search for lower electronic states, and HSE06's are on the r²SCAN+rVV10 structures. Optical permittivities and Born charges are by perturbation theory, on k-points that our DFT code refines. The ions' harmonic response, the stiffness and the Berry phases are by finite differences on the k-point (¼, ¼, ¼).", "definitions": "Permittivities are relative and at fixed strain, stiffnesses are at fixed field, and piezoelectric constants are the proper ones. All are those of one domain, with no part from moving walls, hopping defects or a change of phase. Axes 1, 2 and 3 are x, y and z, which lie along or near each cell's a, b and c. In the polar phase a is the long axis, and c points along the polarisation as counted from the fluorite structure. The tetragonal phase has a cell like the fluorite's, and its fourfold axis is that of its largest shift, which is usually a. d33f is along the normal of the film, with the plane across it clamped. A mean is a third of the trace. Stiffnesses are the slopes of the stress in the strained state, and C13 is that of σ3. The effective polar frequency is that at which one vibration with all the Born charges' strength would give the ions' part of the permittivity. The shifts are means along axis 3, for a field or a strain along it, and linearity is tested only there. Coordinations are Hoppe's effective ones.", "known_errors": ["Mean errors of r²SCAN+rVV10 against measurements at room temperature, with marks that were set beforehand: monoclinic and polar fluorites' static permittivity, 17% on 4 values (mark 25%); bulk yttria-stabilised zirconia's static permittivity, 21% on 4 values (mark 20%) and 44% on 1 change with doping, which misses; doped tetragonal and cubic films' static permittivity, 41% on 6 values (mark 25%), which misses; yttria-stabilised zirconia's optical permittivity, 9% on 1 value (mark 10%).", "For HfO2 and its alloys alone, the sizes were off by these amounts: static permittivity −31 to +145% (8 values).", "For ZrO2 and its alloys alone, the sizes were off by these amounts: static permittivity −11 to +27% (6 values); optical permittivity +9% (1 value).", "Laboratories differ by up to about half on these permittivities. Stiffnesses, piezoelectric constants, strained films and uncompensated vacancies weren't checked against measurements.", "Against denser k-meshes, in one or two doped cells, the semilocal permittivities, stiffnesses and e33 moved by 0.2% at most, and the shears' e by under 2%, but the one k-point splits tetragonal HfO2's two equal principal values by up to 6%.", "In 16 polar cells VASP, along our DFT code's patterns of shifts, differed on average by 2.9% in the ions' part of ε33, 3.7% in e33 and 0.6% in C33.", "In 3 doped hafnias, the standard deviation between two or three quasi-random arrangements was 0 to 2% in the monoclinic phase's mean static permittivity, 1 to 5% in the polar one's, 18 to 39% in the tetragonal one's and 7 to 43% in e33.", "In 5 doped zirconias, the standard deviation between two or three quasi-random arrangements was 0 to 1% in the monoclinic phase's mean static permittivity, 1 to 10% in the polar one's, 2 to 7% in the tetragonal one's and 3 to 32% in e33."], "doubts": ["Some of these results are doubtful; see the notes after them."], "phases": {"polar orthorhombic (Pca2₁)": {"not_found": "It relaxed to a structure nearer to the tetragonal phase. It ended 0.35 Å rms from the pure tetragonal phase, with 3 atoms over 0.7 Å from its sites, and 30% of the way to the polar phase."}, "tetragonal (P4₂/nmc)": {"orientation": "It has its fourfold axis at about 55° to the film's normal.", "mean_static_permittivity": {"r²SCAN+rVV10": 25.7, "r²SCAN": 25.5, "PBEsol": 26.3, "LDA": 25.0}, "static_permittivity_normal_to_the_film": {"r²SCAN+rVV10": 28.0, "r²SCAN": 25.5, "PBEsol": 26.5, "LDA": 26.4}, "static_permittivity's_principal_values": {"r²SCAN+rVV10": [24.0, 24.4, 28.8], "r²SCAN": [23.8, 24.9, 28.0], "PBEsol": [24.5, 25.6, 28.8], "LDA": [23.2, 24.2, 27.7]}, "mean_optical_permittivity": {"r²SCAN+rVV10": 4.78, "r²SCAN": 4.76, "PBEsol": 5.21, "LDA": 5.2}, "gap_eV": {"r²SCAN+rVV10": 4.33, "r²SCAN": 4.35, "PBEsol": 3.77, "LDA": 3.78, "HSE06": 5.47}, "lattice_constants_A": {"r²SCAN+rVV10": [5.137, 5.033, 5.063], "r²SCAN": [5.155, 5.045, 5.075], "PBEsol": [5.132, 5.031, 5.06], "LDA": [5.084, 4.991, 5.018]}, "share_of_Hf_and_Zr_with_eight_bonds_of_those_that_vacancies_allow": {"r²SCAN+rVV10": 0.38, "r²SCAN": 0.38, "PBEsol": 0.38, "LDA": 0.38}, "what_explains_them_in_r²SCAN+rVV10": {"angles_deg": [87.5, 89.0, 88.8], "volume_per_cation_site_A3": 32.68, "density_g_per_cm3": 8.014, "by_element": {"Ga": {"coordination": 4.1, "bond_A": 1.889, "bader_charge_e": 1.98, "mean_born_charge_e": 3.29, "shift_against_O_pm_per_MV_per_cm": 3.95}, "Hf": {"coordination": 6.6, "bond_A": 2.123, "bader_charge_e": 2.73, "mean_born_charge_e": 5.21, "shift_against_O_pm_per_MV_per_cm": 0.75}, "Zr": {"coordination": 6.8, "bond_A": 2.145, "bader_charge_e": 2.69, "mean_born_charge_e": 5.27, "shift_against_O_pm_per_MV_per_cm": 1.49}, "O": {"coordination": 3.2, "bond_A": 2.102, "bader_charge_e": -1.35, "mean_born_charge_e": -2.58}}, "mean_stress_in_the_plane_GPa": -2.6, "anions'_mean_tetragonal_shift_along_a_b_c_A": [0.25, 0.03, 0.08], "vacancies'_and_guest_anions'_sites": [{"what": "anion vacancy", "bonded_sites": ["Ga", "Ga", "Hf", "Zr"], "nearest_dopant_A": 2.1, "nearest_vacancy_A": 3.2}, {"what": "anion vacancy", "bonded_sites": ["Ga", "Hf", "Hf", "Zr"], "nearest_dopant_A": 2.0, "nearest_vacancy_A": 3.2}], "effective_polar_frequency_per_cm": 279, "ions'_part_of_the_permittivity_33": {"linear": 22.8, "between fields of ±1 MV/cm": 34.7}}}, "monoclinic (P2₁/c)": {"orientation": "It has its long axis (when stress-free) at about 55° to the film's normal, its twofold axis at about 55° to the film's normal and the normal within its acute angle.", "mean_static_permittivity": {"r²SCAN+rVV10": 20.1, "r²SCAN": 20.2, "PBEsol": 20.7, "LDA": 20.3}, "static_permittivity_normal_to_the_film": {"r²SCAN+rVV10": 20.2, "r²SCAN": 20.4, "PBEsol": 20.9, "LDA": 20.2}, "static_permittivity's_principal_values": {"r²SCAN+rVV10": [15.9, 19.8, 24.4], "r²SCAN": [15.9, 20.2, 24.7], "PBEsol": [16.6, 20.5, 25.1], "LDA": [16.5, 19.9, 24.6]}, "mean_optical_permittivity": {"r²SCAN+rVV10": 4.6, "r²SCAN": 4.58, "PBEsol": 5.0, "LDA": 5.01}, "gap_eV": {"r²SCAN+rVV10": 4.14, "r²SCAN": 4.17, "PBEsol": 3.67, "LDA": 3.65, "HSE06": 5.3}, "lattice_constants_A": {"r²SCAN+rVV10": [5.044, 5.321, 5.119], "r²SCAN": [5.055, 5.343, 5.134], "PBEsol": [5.039, 5.322, 5.118], "LDA": [4.999, 5.266, 5.075]}, "what_explains_them_in_r²SCAN+rVV10": {"angles_deg": [83.9, 89.4, 86.7], "volume_per_cation_site_A3": 34.1, "density_g_per_cm3": 7.68, "by_element": {"Ga": {"coordination": 5.0, "bond_A": 1.945, "bader_charge_e": 2.01, "mean_born_charge_e": 3.47, "shift_against_O_pm_per_MV_per_cm": 0.81}, "Hf": {"coordination": 6.4, "bond_A": 2.109, "bader_charge_e": 2.72, "mean_born_charge_e": 5.12, "shift_against_O_pm_per_MV_per_cm": 0.82}, "Zr": {"coordination": 6.2, "bond_A": 2.114, "bader_charge_e": 2.67, "mean_born_charge_e": 5.19, "shift_against_O_pm_per_MV_per_cm": 0.81}, "O": {"coordination": 3.1, "bond_A": 2.091, "bader_charge_e": -1.35, "mean_born_charge_e": -2.55}}, "mean_stress_in_the_plane_GPa": -1.6, "vacancies'_and_guest_anions'_sites": [{"what": "anion vacancy", "bonded_sites": ["Ga", "Hf", "Zr"], "nearest_dopant_A": 2.1, "nearest_vacancy_A": 5.6}, {"what": "anion vacancy", "bonded_sites": ["Ga", "Zr", "Zr"], "nearest_dopant_A": 1.9, "nearest_vacancy_A": 5.6}], "effective_polar_frequency_per_cm": 320, "ions'_part_of_the_permittivity_33": {"linear": 19.4, "between fields of ±1 MV/cm": 19.4}}}}, "changes": {"from": "Hf0.5Zr0.5O2 with Ga on 12.5% of the cation sites and compensating vacancies on 3.12% of the O sites, as a (111) film at 0% biaxial strain", "the tetragonal phase's static permittivity normal to the film, with its fourfold axis at about 55° to the film's normal": {"r²SCAN+rVV10": -6.6, "r²SCAN": -0.7, "PBEsol": -1.5, "LDA": -7.0, "methods_agree_on_the_sign": "yes", "note": "In at least one method the other case's tetragonal cell is far from its pure phase."}, "the monoclinic phase's static permittivity normal to the film, with its long axis (when stress-free) at about 55° to the film's normal, its twofold axis at about 55° to the film's normal and the normal within its acute angle": {"r²SCAN+rVV10": -1.2, "r²SCAN": -0.8, "PBEsol": -0.9, "LDA": -1.2, "methods_agree_on_the_sign": "yes", "note": "In at least one method the other case's monoclinic cell is far from its pure phase."}}, "r²SCAN+rVV10_structure_of_the_tetragonal_phase": {"cell_A": [[10.27, 0.234, 0.205], [-0.023, 10.063, 0.205], [-0.023, 0.234, 10.123]], "fractional_positions": {"Ga": "0.9973 0.9868 0.9955; 0.2465 0.5016 0.2773; 0.5098 0.5195 0.4589; 0.4835 0.7638 0.7520", "Hf": "0.9960 0.9962 0.4819; 0.9990 0.2368 0.7588; 0.9838 0.4908 0.4966; 0.0062 0.7445 0.2436; 0.2713 0.2564 0.5046; 0.2305 0.7580 0.4937; 0.5132 0.2555 0.2591; 0.4790 0.2476 0.7623; 0.5211 0.5206 0.9657; 0.4784 0.7520 0.2455; 0.7558 0.0100 0.7374; 0.7434 0.2305 0.0052; 0.7605 0.2359 0.4840; 0.7521 0.7675 0.9794", "Zr": "0.9934 0.2278 0.2307; 0.9854 0.4771 0.9962; 0.0125 0.7537 0.7552; 0.2563 0.0183 0.2570; 0.2471 0.0047 0.7566; 0.2621 0.2729 0.0413; 0.2310 0.4875 0.7748; 0.2556 0.7445 0.0031; 0.4933 0.0031 0.0027; 0.4940 0.9798 0.5020; 0.7434 0.9718 0.2515; 0.7589 0.5005 0.2344; 0.7566 0.5139 0.7447; 0.7553 0.7503 0.5117", "O": "0.1411 0.1229 0.1258; 0.1169 0.1385 0.3837; 0.1567 0.1630 0.6435; 0.0853 0.0815 0.8640; 0.1094 0.3787 0.1423; 0.1702 0.4084 0.4189; 0.0634 0.4111 0.6646; 0.1224 0.3408 0.8945; 0.1867 0.6484 0.1824; 0.0777 0.6516 0.4165; 0.1677 0.6455 0.6549; 0.1235 0.6034 0.9161; 0.0905 0.8578 0.0904; 0.1301 0.8853 0.3525; 0.1186 0.8981 0.6082; 0.1646 0.8406 0.8457; 0.3973 0.1363 0.1324; 0.3680 0.1295 0.3784; 0.3999 0.1037 0.6333; 0.3403 0.1352 0.8813; 0.3523 0.3755 0.1961; 0.4534 0.3496 0.4400; 0.3407 0.3669 0.6603; 0.3746 0.3869 0.9154; 0.4226 0.6443 0.0867; 0.3543 0.6172 0.3992; 0.3748 0.6254 0.8332; 0.3452 0.8861 0.1263; 0.3769 0.8765 0.3754; 0.3700 0.8346 0.6216; 0.4047 0.8825 0.8747; 0.6435 0.1160 0.1476; 0.6199 0.1003 0.3984; 0.6454 0.1651 0.6476; 0.5832 0.1627 0.9083; 0.5937 0.3614 0.0875; 0.6755 0.3433 0.3362; 0.6000 0.4073 0.8037; 0.6896 0.5908 0.0622; 0.5832 0.5865 0.3000; 0.6151 0.6023 0.5780; 0.6234 0.6694 0.8371; 0.5984 0.8588 0.1232; 0.6247 0.8418 0.3750; 0.6188 0.8804 0.6363; 0.6582 0.9261 0.8922; 0.8892 0.0945 0.1012; 0.8619 0.1094 0.3535; 0.9037 0.1312 0.6055; 0.8372 0.1428 0.8514; 0.8559 0.3479 0.1208; 0.9195 0.3551 0.3732; 0.8103 0.3901 0.5988; 0.8636 0.3800 0.8694; 0.9338 0.5882 0.1498; 0.8302 0.6099 0.3830; 0.8902 0.6324 0.6264; 0.8765 0.6335 0.8745; 0.8409 0.8322 0.1432; 0.8850 0.8635 0.3827; 0.8685 0.8793 0.6290; 0.9022 0.8828 0.8790"}}, "notes_on_the_results": {"doubts": ["In every method the tetragonal cell has distorted with the cell's own period, and only 38% of the Hf and Zr that could have eight bonds keep them. That can halve its permittivity.", "The tetragonal phase's ions don't respond linearly to fields of ±1 MV/cm in r²SCAN+rVV10, so its linear values may hold only for much smaller ones.", "In r²SCAN+rVV10 and LDA the monoclinic cell lies 25% of the way from the pure phase to the polar phase, so its permittivity can be far from an undistorted one's."]}, "run_times": ["one phase's search with PET-MAD, and its r²SCAN+rVV10 relaxations in our DFT code, 3 runs (94 atoms): 1,280 to 2,510 s each on 4 vCPUs (AMD EPYC).", "one phase's search with PET-MAD, and its r²SCAN+rVV10 relaxations in our DFT code, 3 runs (94 atoms): 2,542 to 5,238 s each on 8 vCPUs (AMD EPYC, Intel Xeon).", "one phase's r²SCAN+rVV10 relaxations in our DFT code as a clamped film, with starts and steps from PET-MAD, 3 runs (94 atoms): 269 to 891 s each on 8 vCPUs (Intel Xeon).", "r²SCAN+rVV10 relaxations and responses to fields and strains, for 2 phases, in our DFT code (94 atoms): 1,825 s on 16 vCPUs (AMD EPYC).", "the phases relaxed again in r²SCAN, in our DFT code, with steps from PET-MAD (94 atoms): 219 s on 8 vCPUs (Intel Xeon).", "r²SCAN relaxations and responses to fields and strains, for 2 phases, in our DFT code (94 atoms): 1,735 s on 16 vCPUs (Intel Xeon).", "the phases relaxed again in PBEsol, in our DFT code, with steps from PET-MAD (94 atoms): 145 s on 8 vCPUs (Intel Xeon).", "PBEsol relaxations and responses to fields and strains, for 2 phases, in our DFT code (94 atoms): 841 s on 16 vCPUs (Intel Xeon).", "the phases relaxed again in LDA, in our DFT code, with steps from PET-MAD (94 atoms): 422 s on 8 vCPUs (Intel Xeon).", "LDA relaxations and responses to fields and strains, for 2 phases, in our DFT code (94 atoms): 1,014 s on 16 vCPUs (Intel Xeon).", "HSE06 single points in our DFT code, with a search for lower electronic states (94 atoms): 20 s on one H100."]}